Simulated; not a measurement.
{"formula": "La3PSe2", "space_group": "C2/c", "property": "orbital make-up of the electronic states", "method": {"name": "r²SCAN+rVV10, with Löwdin's projections of the states", "program": "our DFT code", "known_error": "In our tests on 61 crystals, our DFT code and VASP agreed within 0.05 eV on a centre and 1 point on a share nine times in ten, but another choice of orbitals often changes a share by 10 to 60% of itself, and typically moves a centre by 0.1 eV, or by 0.3 for an early metal's d and 0.7 for a metal's p."}, "notes": ["Our DFT code projects the states on free atoms' orbitals, made orthogonal by Löwdin's method, and our own script averages over energy, so counts and shares are approximate.", "A shell's centre is the mean energy of the middle 80% of its filled states, over all its element's atoms, and its marks are the means around their 10% and 90% points. Its count includes its share of the bonds, so a formally empty shell has one too.", "Energies are from the Fermi level, and states are counted down to −12 eV, or −17 for La 5d, P 3p and Se 4p. A shell may have gaps between its marks, so its centre is a mean and needn't be a level. Weight in a distant band can pull a mark far out, and the centre too.", "Densities of states are of both spins, and are converged to about 5%, except beside narrow peaks and in dips. Those at the Fermi level are averaged over about 0.1 eV, so beside a steep edge they take in its tail.", "The rest of the states lies in shells that aren't named, such as most elements' outer s, or in no orbital, as between the atoms. Most metals' empty p shells aren't projected on, so their neighbours' counts and shares take in part of that weight.", "The d shell of La is wide enough to take in part of the neighbours' states, so its weight in the filled states and at the Fermi level can be too high.", "The f shell of La is empty in the free atom, so its count is mixed in from other states, and its weight in the filled states and at the Fermi level depends much on the projection.", "These states are calculated without spin–orbit coupling, which would split Se 4p."], "values": {"filled_shells": {"La 5d": {"electrons_per_atom": 2.0, "centre_eV": null, "lower_mark_eV": null, "upper_mark_eV": -0.4}, "La 4f": {"electrons_per_atom": 0.2, "centre_eV": -2.42, "lower_mark_eV": -4.6, "upper_mark_eV": -0.2}, "P 3p": {"electrons_per_atom": 3.8, "centre_eV": -2.75, "lower_mark_eV": -3.5, "upper_mark_eV": -2.3}, "Se 4p": {"electrons_per_atom": 4.5, "centre_eV": -4.3, "lower_mark_eV": -5.1, "upper_mark_eV": -3.5}}, "states_at_the_fermi_level_per_eV_per_atom": 0.41, "mean_states_per_eV_per_atom_in_ranges_from_the_fermi_level": {"−1.5 to 0 eV": 0.22, "−0.3 to 0 eV": 0.4, "0 to 0.3 eV": 0.5, "0 to 1.5 eV": 0.85}, "shares_at_the_fermi_level_percent": {"La 5d": 74, "La 4f": 14, "Se 4p": 4, "P 3p": 3, "the rest": 5}, "states_at_the_fermi_level_per_eV_per_atom_of_its_element": {"La 5d": 0.61, "La 4f": 0.12, "P 3p": 0.067, "Se 4p": 0.052}}, "structure": {"cell": {"a": 7.451, "b": 12.861, "c": 7.419, "beta": 109.53}, "sites": [["La", "4c", 0.25, 0.25, 0], ["La", "8f", 0.2351, 0.0786, 0.4998], ["P", "4e", 0, 0.9145, 0.25], ["Se", "4e", 0, 0.2527, 0.25], ["Se", "4e", 0, 0.5831, 0.25]], "relaxed_in": "r²SCAN+rVV10", "starting_structure": "a calculated one from the Alexandria database"}, "ground_state": {"method": "r²SCAN+rVV10", "program": "our DFT code", "energy_above_hull_meV_per_atom": 6, "magnetic_order": "none"}, "notes_on_the_results": {"notes": ["Part of La 5d lies far down, among the s bands, which pull its lower mark down to −8.9 eV, and can pull its centre too, which comes out at −3.23 eV, so neither is given as a value.", "Within 1.5 eV of the Fermi level the density of states, per eV and atom and averaged over about 0.1 eV, is highest (2.50) at the upper end of that range. Unaveraged, it is under 0.002, as in a gap or a very light band, from about −2.17 to −1.47 eV.", "The remaining notes are on the crystal's structure and ground state.", "The crystal lies 6 meV per atom above another structure of this formula, one built by analogy with a form of La₃PTe₂, in space group C2/m."]}, "run_times": {"this_property": ["Our DFT code, r²SCAN+rVV10 single point with density of states (12 atoms, 180 k-points, 1,210-point k-mesh for the density of states): 1.9 min on 16 vCPUs (Intel Xeon)."]}}